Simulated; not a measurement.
{"formula": "VS4", "space_group": "C2/c", "property": "core-level shift in X-ray photoemission", "of": {"line": "S 2p", "reference": "2H-TaS₂, in space group 194"}, "method": {"name": "r²SCAN without spin–orbit coupling, with a core electron taken out of one atom in a supercell of 80 atoms, and the valence electrons relaxed (ΔSCF). Our own script subtracts the reference crystal's result", "program": "VASP 6.6.1, with our DFT code and pydefect 0.10.1 for a charged supercell's images", "known_error": "Our only tests on magnets were ten lines of Fe, Co, Ni, NiO, Co₃Sn₂S₂, CuBi₂O₄ and VN (to which r²SCAN gives moments), of which divalent Cu's lay 1.5 eV below the measured one, and the others from 0.7 below to 0.4 above, while in ionic oxides without moments most lines were about 1 eV too high."}, "notes": ["The spins were started in the crystal's antiferromagnetic order. The reference, 2H-TaS₂, is calculated with no moments allowed, so any shift includes what the moments themselves do.", "The hole leaves the supercell charged. The screening part includes a correction of +0.26 eV for its periodic images, with the electrons' permittivity of 5.5 to 9.6 that our DFT code gives in PBEsol+U.", "Counted from the valence band's top, as the known error's measurements of such crystals are too, a shift tells as much of that top as of the atom's charge. Counted from the Fermi level, as most spectra are, the line would lie higher by up to that top's real distance from the conduction band. The top is r²SCAN's, whose error differs between kinds of state, so a small shift between two crystals with unlike tops may be the functional's.", "The sites of S are numbered as the structure lists them, and a value without a site is the mean over its atoms.", "A positive shift is a higher binding energy than the reference's. The initial-state part is from the level's depth in the ground state, and the screening part is positive where the hole is screened less well than in the reference. Satellites, vibrations and surfaces are left out.", "The level's depth is from the crystal's own cell, and the screening part from two runs of the supercell with the same settings, with the hole and without. There the hole's atom is a species of its own, and the others may have softer PAW files.", "The reference was calculated at its measured structure.", "The remaining notes are on the crystal's structure and ground state.", "Without a U, the gap in r²SCAN+rVV10 of a compound with moments on an open d shell can be several times too narrow.", "r²SCAN+rVV10 can choose the wrong magnetic order, or give one to a crystal that really has none."], "structure": {"cell": {"a": 12.807, "b": 10.345, "c": 6.792, "beta": 110.87}, "sites": [["V", "8f", 0.1259, 0.2486, 0.3759], ["S", "8f", 0.0168, 0.3464, 0.0278], ["S", "8f", 0.0318, 0.1509, 0.0422], ["S", "8f", 0.2225, 0.2021, 0.7443], ["S", "8f", 0.247, 0.0687, 0.5467]], "relaxed_in": "r²SCAN+rVV10", "starting_structure": "a measured one from the Crystallography Open Database"}, "values": {"binding_energy_from_the_valence_band_top_eV": 162.33, "binding_energy_shift_eV": 1.52, "initial_state_part_eV": 1.03, "screening_part_eV": 0.49, "binding_energy_from_the_valence_band_top_by_site_eV": {"S1": 162.3, "S2": 162.29, "S3": 162.29, "S4": 162.43}, "binding_energy_shift_by_site_eV": {"S1": 1.49, "S2": 1.48, "S3": 1.48, "S4": 1.62}, "initial_state_part_by_site_eV": {"S1": 1.02, "S2": 1.0, "S3": 0.99, "S4": 1.12}, "screening_part_by_site_eV": {"S1": 0.48, "S2": 0.48, "S3": 0.49, "S4": 0.5}, "counted_from": "the valence band's top", "reference_counted_from": "the Fermi level"}, "ground_state": {"method": "r²SCAN+rVV10", "program": "our DFT code", "energy_above_hull_meV_per_atom": 0, "magnetic_order": "antiferromagnetic"}, "run_times": {"this_property": ["Our DFT code, PBEsol+U DFPT permittivity and Born charges with their ground state (40 atoms, 24 k-points, 96-point k-mesh for the field's response in a reduced basis, spin-polarised): 10 min on 32 vCPUs (AMD EPYC).", "pydefect, image-charge correction: 2 s on 4 vCPUs (Intel Xeon).", "Its runs, timed or not, include those on its reference."]}}